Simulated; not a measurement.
{"formula": "Hf2Ni9Al", "space_group": "P4/mmm", "property": "orbital make-up of the electronic states", "method": {"name": "r²SCAN, with Löwdin's projections of the states", "program": "our DFT code", "known_error": "In our tests on 61 crystals, our DFT code and VASP agreed within 0.05 eV on a centre and 1 point on a share nine times in ten, but another choice of orbitals often changes a share by 10 to 60% of itself, and typically moves a centre by 0.1 eV, or by 0.3 for an early metal's d and 0.7 for a metal's p."}, "notes": ["Our DFT code projects the states on free atoms' orbitals, made orthogonal by Löwdin's method, and our own script averages over energy, so counts and shares are approximate.", "A shell's centre is the mean energy of the middle 80% of its filled states, over all its element's atoms, and its marks are the means around their 10% and 90% points. Its count includes its share of the bonds, so a formally empty shell has one too.", "Energies are from the Fermi level, and states are counted down to −12 eV, or −17 for Hf 5d and Al 3p. A shell may have gaps between its marks, so its centre is a mean and needn't be a level. Weight in a distant band can pull a mark far out, and the centre too.", "Densities of states are of both spins, and are converged to about 5%, except beside narrow peaks and in dips. Those at the Fermi level are averaged over about 0.1 eV, so beside a steep edge they take in its tail.", "The rest of the states lies in shells that aren't named, such as most elements' outer s, or in no orbital, as between the atoms. Most metals' empty p shells aren't projected on, so their neighbours' counts and shares take in part of that weight.", "These states are calculated without spin–orbit coupling, which would split Hf 5d."], "caution": "The crystal's structure or ground state is in some doubt; see the notes after the results.", "values": {"filled_shells": {"Hf 5d": {"electrons_per_atom": 3.3, "centre_eV": -3.23, "lower_mark_eV": -5.0, "upper_mark_eV": -1.2}, "Ni 3d": {"electrons_per_atom": 8.9, "centre_eV": -2.0, "lower_mark_eV": -3.7, "upper_mark_eV": -0.7}, "Al 3p": {"electrons_per_atom": 2.4, "centre_eV": -4.25, "lower_mark_eV": -7.0, "upper_mark_eV": -1.6}}, "states_at_the_fermi_level_per_eV_per_atom": 0.38, "mean_states_per_eV_per_atom_in_ranges_from_the_fermi_level": {"−1.5 to 0 eV": 1.72, "−0.3 to 0 eV": 0.56, "0 to 0.3 eV": 0.22, "0 to 1.5 eV": 0.48}, "shares_at_the_fermi_level_percent": {"Ni 3d": 87, "Hf 5d": 4, "Al 3p": 2, "the rest": 8}, "states_at_the_fermi_level_per_eV_per_atom_of_its_element": {"Hf 5d": 0.085, "Ni 3d": 0.44, "Al 3p": 0.069}}, "structure": {"cell": {"a": 3.657, "c": 10.796}, "sites": [["Hf", "2g", 0, 0, 0.326], ["Ni", "1c", 0.5, 0.5, 0], ["Ni", "2e", 0, 0.5, 0.5], ["Ni", "2h", 0.5, 0.5, 0.3278], ["Ni", "4i", 0, 0.5, 0.1547], ["Al", "1a", 0, 0, 0]], "relaxed_in": "r²SCAN", "starting_structure": "a calculated one from the Alexandria database"}, "ground_state": {"method": "r²SCAN", "program": "our DFT code", "energy_above_hull_meV_per_atom": 11, "magnetic_order": "ferromagnetic", "kind_of_order_is_decided_in_this_method": false}, "notes_on_the_results": {"notes": ["Within 1.5 eV of the Fermi level the density of states, per eV and atom and averaged over about 0.1 eV, is highest (2.76) at −1.25 eV. Within 1.5 eV of the Fermi level it is lowest (0.100) at +0.30 eV.", "The remaining notes are on the crystal's structure and ground state.", "The magnetic order is undecided, since the lowest states are too close to rank with confidence. DFT often gives a metal weak moments that the real one lacks, so this one's may not be real."]}, "run_times": {"this_property": ["Our DFT code, r²SCAN single point with density of states (12 atoms, 400 k-points, 1,944-point k-mesh for the density of states, spin-polarised): 69 s on 16 vCPUs (AMD EPYC)."]}}